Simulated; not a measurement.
{"formula": "C6H14ClNO5", "space_group": "P2_1", "property": "electric field gradients and quadrupole couplings", "method": {"name": "r²SCAN+rVV10", "program": "dft", "known_error": "In our tests on 74 crystals, 83 quadrupole couplings of various elements lay typically 10% from the measured ones, and within 25% four times in five, though small ones can be far off."}, "notes": ["The gradients are for atoms at rest. Vzz is the tensor's principal value of largest size. A coupling is the size of eQVzz/h, for the isotope's tabulated quadrupole moment Q (Stone, IAEA, INDC(NDS)-0833, 2021). A site's number counts its element's sites in the structure's order.", "Our tests had no ²H, and no ¹⁴N in a molecule. Where water or a CH₃, NH₃ or NH₄ group turns, a measured coupling is an average, and can be far smaller.", "The remaining notes are on the crystal's structure and ground state.", "In a crystal of molecules, the gap in r²SCAN+rVV10 was typically 35 to 45% narrower than by G₀W₀ in our tests."], "caution": "Some of these results are doubtful; see the notes after them.", "values": {"sites": {"C1": {"Vzz_1e21_V_per_m2": -3.34, "asymmetry": 0.8}, "C2": {"Vzz_1e21_V_per_m2": 4.06, "asymmetry": 0.27}, "C3": {"Vzz_1e21_V_per_m2": 3.98, "asymmetry": 0.26}, "C4": {"Vzz_1e21_V_per_m2": 3.39, "asymmetry": 0.14}, "C5": {"Vzz_1e21_V_per_m2": 3.4, "asymmetry": 0.15}, "C6": {"Vzz_1e21_V_per_m2": 3.65, "asymmetry": 0.25}, "H1": {"Vzz_1e21_V_per_m2": 2.7, "asymmetry": 0.08, "isotope": "2H", "quadrupole_coupling_size_MHz": 0.187, "highest_NQR_line_MHz": 0.144}, "H2": {"Vzz_1e21_V_per_m2": 2.5, "asymmetry": 0.02, "isotope": "2H", "quadrupole_coupling_size_MHz": 0.173, "highest_NQR_line_MHz": 0.131}, "H3": {"Vzz_1e21_V_per_m2": 3.48, "asymmetry": 0.16, "isotope": "2H", "quadrupole_coupling_size_MHz": 0.24, "highest_NQR_line_MHz": 0.19}, "H4": {"Vzz_1e21_V_per_m2": 2.2, "asymmetry": 0.08, "isotope": "2H", "quadrupole_coupling_size_MHz": 0.152, "highest_NQR_line_MHz": 0.117}, "H5": {"Vzz_1e21_V_per_m2": 2.52, "asymmetry": 0.04, "isotope": "2H", "quadrupole_coupling_size_MHz": 0.174, "highest_NQR_line_MHz": 0.132}, "H6": {"Vzz_1e21_V_per_m2": 3.39, "asymmetry": 0.15, "isotope": "2H", "quadrupole_coupling_size_MHz": 0.235, "highest_NQR_line_MHz": 0.184}, "H7": {"Vzz_1e21_V_per_m2": 2.62, "asymmetry": 0.07, "isotope": "2H", "quadrupole_coupling_size_MHz": 0.181, "highest_NQR_line_MHz": 0.139}, "H8": {"Vzz_1e21_V_per_m2": 2.64, "asymmetry": 0.06, "isotope": "2H", "quadrupole_coupling_size_MHz": 0.182, "highest_NQR_line_MHz": 0.139}, "H9": {"Vzz_1e21_V_per_m2": 2.99, "asymmetry": 0.07, "isotope": "2H", "quadrupole_coupling_size_MHz": 0.207, "highest_NQR_line_MHz": 0.159}, "H10": {"Vzz_1e21_V_per_m2": 2.84, "asymmetry": 0.03, "isotope": "2H", "quadrupole_coupling_size_MHz": 0.196, "highest_NQR_line_MHz": 0.149}, "H11": {"Vzz_1e21_V_per_m2": 2.58, "asymmetry": 0.07, "isotope": "2H", "quadrupole_coupling_size_MHz": 0.179, "highest_NQR_line_MHz": 0.137}, "H12": {"Vzz_1e21_V_per_m2": 2.57, "asymmetry": 0.06, "isotope": "2H", "quadrupole_coupling_size_MHz": 0.178, "highest_NQR_line_MHz": 0.136}, "H13": {"Vzz_1e21_V_per_m2": 3.46, "asymmetry": 0.17, "isotope": "2H", "quadrupole_coupling_size_MHz": 0.239, "highest_NQR_line_MHz": 0.19}, "H14": {"Vzz_1e21_V_per_m2": 3.47, "asymmetry": 0.16, "isotope": "2H", "quadrupole_coupling_size_MHz": 0.24, "highest_NQR_line_MHz": 0.19}, "O1": {"Vzz_1e21_V_per_m2": -15.4, "asymmetry": 0.99, "isotope": "17O", "quadrupole_coupling_size_MHz": 9.53, "highest_NQR_line_MHz": 2.52}, "O2": {"Vzz_1e21_V_per_m2": -17.6, "asymmetry": 1.0, "isotope": "17O", "quadrupole_coupling_size_MHz": 10.9, "highest_NQR_line_MHz": 2.88}, "O3": {"Vzz_1e21_V_per_m2": -15.7, "asymmetry": 0.97, "isotope": "17O", "quadrupole_coupling_size_MHz": 9.75, "highest_NQR_line_MHz": 2.59}, "O4": {"Vzz_1e21_V_per_m2": -16.8, "asymmetry": 0.87, "isotope": "17O", "quadrupole_coupling_size_MHz": 10.4, "highest_NQR_line_MHz": 2.81}, "O5": {"Vzz_1e21_V_per_m2": -16.8, "asymmetry": 0.9, "isotope": "17O", "quadrupole_coupling_size_MHz": 10.4, "highest_NQR_line_MHz": 2.8}, "N": {"Vzz_1e21_V_per_m2": 2.56, "asymmetry": 0.42, "isotope": "14N", "quadrupole_coupling_size_MHz": 1.26, "highest_NQR_line_MHz": 1.08}, "Cl": {"Vzz_1e21_V_per_m2": -1.76, "asymmetry": 0.96, "Vzz_axis": "at 79° to the line to its nearest atom, an H", "isotope": "35Cl", "quadrupole_coupling_size_MHz": 3.47, "highest_NQR_line_MHz": 1.99}}}, "structure": {"cell": {"a": 6.947, "b": 9.087, "c": 7.634, "beta": 111.44}, "sites": [["C", "2a", 0.005, 0, 0.4309], ["C", "2a", 0.1009, 0.7715, 0.0743], ["C", "2a", 0.1527, 0.8861, 0.2281], ["C", "2a", 0.2088, 0.9857, 0.598], ["C", "2a", 0.3587, 0.8575, 0.3894], ["C", "2a", 0.3942, 0.9779, 0.5371], ["H", "2a", 0.0476, 0.2988, 0.0351], ["H", "2a", 0.1262, 0.4821, 0.5241], ["H", "2a", 0.1462, 0.6551, 0.7294], ["H", "2a", 0.1045, 0.122, 0.767], ["H", "2a", 0.1586, 0.9934, 0.1642], ["H", "2a", 0.215, 0.5787, 0.1954], ["H", "2a", 0.2206, 0.7727, 0.013], ["H", "2a", 0.2027, 0.8854, 0.6744], ["H", "2a", 0.2539, 0.208, 0.6671], ["H", "2a", 0.3606, 0.1003, 0.8503], ["H", "2a", 0.3505, 0.751, 0.454], ["H", "2a", 0.4109, 0.0828, 0.4735], ["H", "2a", 0.4291, 0.3635, 0.245], ["H", "2a", 0.4698, 0.4418, 0.7389], ["O", "2a", -0.0017, 0.1397, 0.3531], ["O", "2a", 0.0112, 0.3861, 0.6995], ["O", "2a", 0.0804, 0.6271, 0.1388], ["O", "2a", 0.4205, 0.4581, 0.3036], ["O", "2a", 0.4758, 0.3485, 0.6764], ["N", "2a", 0.2332, 0.1113, 0.7275], ["Cl", "2a", 0.4765, 0.6594, 0.8493]], "relaxed_in": "r²SCAN+rVV10", "starting_structure": "a measured one from the Crystallography Open Database"}, "ground_state": {"method": "r²SCAN+rVV10", "program": "dft", "energy_above_hull_meV_per_atom": 180, "magnetic_order": "none"}, "notes_on_the_results": {"notes": ["By Löwdin's projections, Cl's p orbital along the axis of Vzz holds 1.91 electrons, and the two across it 1.87 each on average. These counts move charge from anions to cations, so they compare only between sites with like neighbours, and to about 0.03 electron. In our tests an imbalance of under 0.2 electron followed the gradient poorly.", "Where the asymmetry is near 1, Vzz's sign and axis say little."]}, "run_times": {"this_property": ["r²SCAN+rVV10 single point with electric field gradients (54 atoms, 90 k-points): 35 s on 16 vCPUs (Intel Xeon).", "r²SCAN+rVV10 single point (54 atoms, 90 k-points): 45 s on 16 vCPUs (Intel Xeon).", "Together these used 21 vCPU-minutes."]}}